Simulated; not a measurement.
{"formula": "BiInSe3", "space_group": "Pnma", "property": "orbital make-up of the electronic states", "method": {"name": "r²SCAN+rVV10, with Löwdin's projections of the states", "program": "our DFT code", "known_error": "In our tests on 61 crystals, our DFT code and VASP agreed within 0.05 eV on a centre and 1 point on a share nine times in ten, but another choice of orbitals often changes a share by 10 to 60% of itself, and typically moves a centre by 0.1 eV, or by 0.3 for an early metal's d and 0.7 for a metal's p."}, "notes": ["Our DFT code projects the states on free atoms' orbitals, made orthogonal by Löwdin's method, and our own script averages over energy, so counts and shares are approximate.", "A shell's centre is the mean energy of the middle 80% of its filled states, over all its element's atoms, and its marks are the means around their 10% and 90% points. Its count includes its share of the bonds, so a formally empty shell has one too.", "Energies are from the valence-band top, and states are counted down to −17 eV. A shell may have gaps between its marks, so its centre is a mean and needn't be a level. Weight in a distant band can pull a mark far out, and the centre too.", "The shares of the highest filled and the lowest empty state are means over any states that are degenerate with them. Those within 0.3 eV can differ, since a flatter band nearby can outweigh that state.", "The rest of the states lies in shells that aren't named, such as most elements' outer s, or in no orbital, as between the atoms.", "These states are calculated without spin–orbit coupling, which would split Bi 6p, In 5p and Se 4p.", "The remaining notes are on the crystal's structure and ground state.", "Without spin–orbit coupling, the gap in r²SCAN+rVV10 of a compound of Pb, Bi or Po can be far wider than the real one, as it is in PbTe and Bi₂Te₃.", "With spin–orbit coupling a gap in r²SCAN+rVV10 is usually too narrow, so it needn't be nearer the real one than the gap without."], "caution": "The crystal's structure or ground state is in some doubt; see the notes after the results.", "structure": {"cell": {"a": 9.821, "b": 4.073, "c": 13.677}, "sites": [["Bi", "4c", 0.0224, 0.25, 0.1474], ["In", "4c", 0.1523, 0.25, 0.5446], ["Se", "4c", -0.0003, 0.25, 0.3822], ["Se", "4c", 0.1634, 0.25, 0.9716], ["Se", "4c", 0.3023, 0.25, 0.7094]], "relaxed_in": "r²SCAN+rVV10", "starting_structure": "a calculated one from the Alexandria database"}, "values": {"filled_shells": {"Bi 6s": {"electrons_per_atom": 1.9, "centre_eV": -10.16, "lower_mark_eV": -13.4, "upper_mark_eV": -4.6}, "Bi 6p": {"electrons_per_atom": 2.3, "centre_eV": null, "lower_mark_eV": null, "upper_mark_eV": -1.4}, "In 5s": {"electrons_per_atom": 1.0, "centre_eV": -5.53, "lower_mark_eV": -11.7, "upper_mark_eV": -3.3}, "In 5p": {"electrons_per_atom": 1.6, "centre_eV": null, "lower_mark_eV": null, "upper_mark_eV": -1.2}, "Se 4p": {"electrons_per_atom": 4.5, "centre_eV": -1.98, "lower_mark_eV": -4.7, "upper_mark_eV": -0.3}}, "shares_within_0.3_eV_of_the_valence_band_top_percent": {"Se 4p": 93, "Bi 6s": 2, "In 5p": 1, "Bi 6p": 1, "the rest": 2}, "shares_within_0.3_eV_of_the_conduction_band_bottom_percent": {"Bi 6p": 43, "Se 4p": 30, "In 5s": 13, "In 5p": 2, "Bi 6s": 1, "the rest": 11}, "shares_of_the_highest_filled_state_percent": {"Se 4p": 92, "Bi 6s": 4, "Bi 6p": 1, "the rest": 2}, "shares_of_the_lowest_empty_state_percent": {"Bi 6p": 54, "Se 4p": 24, "In 5s": 7, "In 5p": 3, "Bi 6s": 1, "the rest": 11}}, "ground_state": {"method": "r²SCAN+rVV10", "program": "our DFT code", "energy_above_hull_meV_per_atom": 0, "magnetic_order": "none"}, "notes_on_the_results": {"notes": ["Part of Bi 6p lies far down, among the s bands, which pull its lower mark down to −9.9 eV, and can pull its centre too, which comes out at −3.37 eV, so neither is given as a value.", "Part of In 5p lies far down, among the s bands, which pull its lower mark down to −12.9 eV, and can pull its centre too, which comes out at −5.48 eV, so neither is given as a value.", "The remaining notes are on the crystal's structure and ground state.", "The ground state's band edges weren't searched for again with spin–orbit coupling, so its gap with that may be too wide."]}, "run_times": {"this_property": ["Our DFT code, r²SCAN+rVV10 single point with density of states (20 atoms, 54 k-points, 336-point k-mesh for the density of states): 76 s on 16 vCPUs (AMD EPYC)."]}}